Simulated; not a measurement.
{"formula": "Rb2CuTaS4", "space_group": "Fddd", "property": "Seebeck coefficient against doping and temperature", "of": {"carriers": "electrons"}, "method": {"name": "Boltzmann equation at a constant relaxation time, on r²SCAN's bands with spin–orbit coupling and without rVV10", "program": "The DFT code and BoltzTraP2 26.3.1", "known_error": "In our only tests with gaps over 1 eV in r²SCAN, on three oxides and TiCoSb, whose gaps reach 2.2 eV, it fell short of all 14 measured coefficients, typically by a third. Our checks add no k-points between the lines that a note describes, so a value can occasionally be off by several times what they show, above all where many bands cross near an edge, as in a supercell."}, "notes": ["Each mass is that of one parabolic band with as many electrons and the same conductivity or Seebeck coefficient.", "While one sign of carrier conducts, the coefficient depends on how the relaxation time changes with energy, and not on its length. The second set of values has scattering in proportion to the density of states, which in doped crystals missed measurements by more, nearly always falling short, and sometimes had the wrong sign.", "The highest power factor is sought among the dopings of 10¹⁷ to 10²¹ per cm³ that give the coefficient the carriers' own sign, and leave the Fermi level within 0.5 eV of the gap.", "Doping only moves the Fermi level in the static crystal's bands, which is crude at 10²¹ per cm³. Phonon drag and polarons are left out, and whether the crystal can be so doped or so heated isn't calculated.", "The remaining notes are on the crystal's structure and ground state.", "r²SCAN+rVV10 puts Cu's and Ag's filled d levels too high, so such a compound's gap is typically 0.6 to 1.1 eV too narrow, and can close."], "caution": "Some of these results are doubtful; see the notes after them.", "values": {"net_doping_per_cm3": [1e+18, 1e+19, 1e+20, 1e+21], "seebeck_coefficient_microvolt_per_K": {"300 K": [-690, -491, -293, -93], "600 K": [-734, -535, -336, -132], "900 K": [-761, -562, -364, -163]}, "seebeck_coefficient_with_scattering_by_density_of_states_microvolt_per_K": {"300 K": [-687, -488, -289, -85], "600 K": [-719, -521, -321, -111], "900 K": [-740, -542, -342, -137]}, "seebeck_coefficient_by_axis_microvolt_per_K": {"a": {"300 K": [-687, -489, -290, -92], "600 K": [-730, -532, -333, -129], "900 K": [-757, -558, -359, -158]}, "b": {"300 K": [-701, -502, -303, -97], "600 K": [-737, -539, -340, -133], "900 K": [-762, -563, -364, -163]}, "c": {"300 K": [-660, -462, -263, -88], "600 K": [-784, -586, -390, -223], "900 K": [-836, -638, -440, -246]}}, "conductivity_over_relaxation_time_1e18_per_ohm_m_s": {"300 K": [0.0089, 0.089, 0.89, 9.1], "600 K": [0.0081, 0.081, 0.8, 7.3], "900 K": [0.0063, 0.063, 0.63, 5.6]}, "conductivity_over_relaxation_time_by_axis_1e18_per_ohm_m_s": {"a": {"300 K": [0.02, 0.2, 2.0, 20], "600 K": [0.018, 0.18, 1.7, 16], "900 K": [0.014, 0.14, 1.3, 12]}, "b": {"300 K": [0.0063, 0.063, 0.64, 7.1], "600 K": [0.0061, 0.061, 0.6, 5.6], "900 K": [0.0048, 0.048, 0.48, 4.3]}, "c": {"300 K": [0.00065, 0.0065, 0.064, 0.47], "600 K": [0.00061, 0.0061, 0.061, 0.62], "900 K": [0.00066, 0.0066, 0.066, 0.69]}}, "fermi_level_above_the_conduction_band_bottom_eV": {"300 K": [-0.15, -0.09, -0.03, 0.06], "600 K": [-0.35, -0.23, -0.1, 0.04], "900 K": [-0.56, -0.38, -0.2, 0.0]}, "conductivity_mass_in_electron_masses": {"300 K": [3.2, 3.2, 3.2, 3.1], "600 K": [3.5, 3.5, 3.5, 3.9], "900 K": [4.4, 4.4, 4.5, 5.1]}, "seebeck_mass_in_electron_masses": {"300 K": [4.6, 4.6, 4.5, 3.3], "600 K": [3.2, 3.2, 3.1, 2.6], "900 K": [2.6, 2.6, 2.6, 2.3]}, "highest_power_factor_over_relaxation_time_1e10_W_per_m_K2_s": {"300 K": 11, "600 K": 15, "900 K": 15}, "doping_at_that_power_factor_per_cm3": {"300 K": 4e+20, "600 K": 5e+20, "900 K": 7e+20}, "seebeck_coefficient_at_that_power_factor_microvolt_per_K": {"300 K": -170, "600 K": -188, "900 K": -193}, "gap_of_these_bands_eV": 2.57}, "structure": {"origin_choice": 2, "cell": {"a": 5.555, "b": 13.391, "c": 23.633}, "sites": [["Rb", "16g", 0.125, 0.125, 0.4467], ["Cu", "8a", 0.125, 0.125, 0.125], ["Ta", "8b", 0.125, 0.125, 0.625], ["S", "32h", 0.1182, 0.2771, 0.9296]], "relaxed_in": "r²SCAN+rVV10", "starting_structure": "a measured one from the Crystallography Open Database"}, "ground_state": {"method": "r²SCAN+rVV10", "program": "dft", "energy_above_hull_meV_per_atom": 0, "magnetic_order": "none"}, "notes_on_the_results": {"notes": ["The bands have a gap of 2.57 eV, against a gap of 2.61 eV without spin–orbit coupling.", "Within 0.3 eV of their bottom, the conduction bands have minima at the zone-boundary point k = (0, 0, 1) (one valley, shared by 2 bands), at a point near k = (0.42, 0, 0) (2 valleys, 0.17 eV higher), at Γ (one valley, 0.24 eV higher) and at a point near k = (0, 0.81, 1) (2 valleys, 0.27 eV higher). Here k is in the reciprocal axes of the conventional cell. Valleys with a barrier of under 15 meV between them count as one. Where two bands cross, the interpolation can make the crossing look like a valley.", "The sums count the calculated bands' states within 1.2 eV of the band edges, with BoltzTraP2's limit on the Fermi function's argument (fd._FD_XMAX) set to 60. For the second set, our script finds the mean squared velocity at each energy in bins of 0.005 meV, on up to eight randomly shifted k-meshes.", "BoltzTraP2 interpolated the bands from 482 k-points that symmetry leaves distinct, and misses further points near the edges by about 1 meV. The crystal's lattice planes lie up to 11.8 Å apart, so each k-point near a band edge was put on a line of 16 across the zone, at right angles to those planes. As a check, the sums were repeated with lines of half as many, and with a Fourier series that is smoother from one line to the next, each time with other random shifts. That changes the given tables of Seebeck coefficients and conductivities by 2% or less, with a coefficient's size taken as at least 86 μV/K and at most 500.", "The values without an axis are for grains of all orientations side by side. It can conduct under 5% as well along c as it does at best, so the coefficient there is of little use."]}, "run_times": {"this_property": ["r²SCAN single point, 2 runs (16 atoms): 15 s (20 k-points) and 26 s (120 k-points) on 4 vCPUs (AMD EPYC).", "r²SCAN single point with band energies (16 atoms, 20 k-points, bands at 64 k-points): 13 s on 16 vCPUs (AMD EPYC).", "r²SCAN single point with band energies (16 atoms, 20 k-points, bands at 27 k-points): 26 s on 4 vCPUs (AMD EPYC).", "r²SCAN+SOC single point with band energies, 3 runs (16 atoms, 20 k-points): from 17 s (bands at 4 k-points) to 2.5 min (bands at 106 k-points) on 16 vCPUs (Intel Xeon), summing to 3.6 min.", "r²SCAN+SOC single point with band energies, 2 runs (16 atoms, 20 k-points, bands at 193 k-points): 1.7 to 2.0 min each on 16 vCPUs (Intel Xeon).", "BoltzTraP2, band interpolation and Boltzmann transport, 3 runs (16 atoms, 18 bands): from 18 s (267 irreducible k-points) to 25 s (482 irreducible k-points) on 4 vCPUs (AMD EPYC), summing to 63 s.", "BoltzTraP2, band interpolation and search for valleys (16 atoms, 18 bands, 102 irreducible k-points): 2 s on 4 vCPUs (AMD EPYC).", "Together these used 2.2 vCPU-hours."]}}